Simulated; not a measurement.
{"formula": "TlPbPrBr6", "space_group": "P-31c", "property": "refractive index and optical absorption", "method": {"name": "r²SCAN+rVV10 by independent particles, moved to HSE06's gap, without excitons, local fields, phonons or spin–orbit coupling", "program": "our DFT code", "known_error": "We have no test with 4f electrons held in the core, and in our tests on 54 other crystals with direct gaps over 1.2 eV, it missed the refractive index measured below the gap by 3% on average."}, "notes": ["If p, d or f levels of Tl and Pb form a band edge, spin–orbit coupling mixes them, which can brighten a weak or forbidden transition, though not one that parity forbids. The 4f electrons of Pr are held in the core, so every transition from or to them is missing, and the real crystal can absorb light below these onsets.", "The onsets share the error of HSE06's gap. In our tests on ten halides of Tl or Pb, HSE06 without spin–orbit coupling missed the measured gap by 0.3 eV on average, either way.", "In our tests on five halides of Tl or Pb, HSE06's gap with the coupling was 0.4 to 1.0 eV narrower than the measured one.", "The remaining notes are on the crystal's structure and ground state.", "Pr is calculated as trivalent, with its 4f electrons held in the core, so their moment and levels are left out. Its PAW file is pslibrary's, regenerated with an added f projector that was set by agreement with VASP.", "The gap in r²SCAN+rVV10 is usually too narrow, but the 4f levels that are left out, above all Pr's and Tb's, can really lie inside a wide gap, and make the real one narrower still.", "With spin–orbit coupling a gap in r²SCAN+rVV10 is usually too narrow, so it needn't be nearer the real one than the gap without.", "The ground state's values with spin–orbit coupling are our DFT code's without it, plus the changes that VASP finds in r²SCAN, since our DFT code can't add it with our PAW files that hold 4f electrons in the core."], "caution": "Some of these results are doubtful; see the notes after them.", "structure": {"cell": {"a": 7.681, "c": 13.489}, "sites": [["Tl", "2b", 0, 0, 0], ["Pb", "2c", "1/3", "2/3", 0.25], ["Pr", "2d", "2/3", "1/3", 0.25], ["Br", "12i", 0.0097, 0.3696, 0.6257]], "relaxed_in": "r²SCAN+rVV10", "starting_structure": "a calculated one from the Alexandria database"}, "values": {"refractive_index_at_long_wavelengths": 1.99, "electronic_permittivity": 3.97, "refractive_index_at_589_nm": 2.07, "refractive_index_at_589_nm_by_polarisation": {"across c": 2.09, "along c": 2.04}, "birefringence_at_long_wavelengths": 0.044, "birefringence_at_589_nm": 0.051, "abbe_number": 18, "onset_of_direct_absorption_at_1_per_μm_eV": 4.42, "onset_above_band_gap_eV": 0.2, "onset_of_direct_absorption_at_10_per_μm_eV": 4.64, "direct_absorption_at_589_nm_per_μm": 0, "efficiency_of_an_ideal_solar_cell_0.5_μm_thick_by_direct_absorption_percent": 0.0}, "ground_state": {"method": "r²SCAN+rVV10", "program": "our DFT code", "energy_above_hull_meV_per_atom": 76, "magnetic_order_without_4f_moments": "none"}, "notes_on_the_results": {"notes": ["Every transition is moved up by 0.50 eV, which makes the least direct gap 4.36 eV, as in HSE06. The band gap in HSE06 is 4.21 eV, and without phonons nothing is absorbed between the two.", "The transition across r²SCAN+rVV10's least direct gap, at Γ, is weak: its Kane energy 2|p|²/m is 0.54 eV, as a mean over polarisations (0.81 across c and 0.00 along c). That is summed over the 2 transitions within about 0.03 eV of the lowest. The first transition at that point whose mean Kane energy is 1 eV or more lies 0.05 eV higher.", "The polarisations' onsets lie close together: their spread, from where one reaches 1 per μm to where all do, is 0.02 eV.", "Up to 11 eV, the mean ε₂, smoothed by 0.1 eV, has peaks of 7.1 at 5.0 eV and 6.9 at 6.1 eV.", "Spin–orbit coupling, which is left out, narrows the least direct gap by an estimated 0.70 eV, and may move the onsets by as much.", "The remaining notes are on the crystal's structure and ground state.", "The ground state's band edges weren't searched for again with spin–orbit coupling, so its gap with that may be too wide."]}, "run_times": {"this_property": ["Our DFT code, HSE06 single point with band energies (18 atoms, 12 k-points, bands at 2 k-points): 2.0 min on 16 vCPUs (Intel Xeon).", "Our DFT code, r²SCAN+rVV10 single point with independent-particle optics (18 atoms, 48 k-points, 206 bands, k·p interpolation between the k-points): 3.6 min on 4 vCPUs (Intel Xeon).", "Our DFT code, r²SCAN+rVV10 single point with independent-particle optics (18 atoms, 48 k-points, 1 k-point for the optics, 63 empty bands): 1.8 min on 4 vCPUs (Intel Xeon).", "Together these used 53 vCPU-minutes."]}}